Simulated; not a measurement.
{"formula": "TaZn2", "space_group": "P6_3/mmc", "property": "barrier to an atom's migration", "of": {"atom": "Zn", "mechanism": "interstitial", "path": "the easiest that leads in all three directions"}, "method": {"name": "r²SCAN in a supercell, on paths from nudged elastic bands in the learned potential PET-MAD", "program": "The DFT code, with UPET 0.3.1 and ASE 3.30 for the paths", "known_error": ""}, "notes": ["The barrier is the least energy, above the lowest form of one isolated interstitial, at which the hops that were found join into one network in three directions. The energy to make the interstitial, its binding to other defects, and zero-point motion are left out.", "The supercell has 96 atoms and repeats every 10.0 Å, with the crystal's lattice held. The interstitial is neutral, since the crystal is a metal.", "The potential's own figures and the hops' lengths come from structures that the learned potential PET-MAD relaxed and DFT didn't. The potential was trained on r²SCAN.", "An element's sites are numbered in the order in which the structure lists them.", "The search follows a limited number of forms and hops, and can miss a lower path.", "Fixed settings of the search for hops, unless a run says otherwise: BFGS relaxes the defect's forms to 0.015 eV/Å or for 150 steps, whichever comes first. Each hop is first relaxed halfway along, in up to 5 of the roomiest ways past the atoms in between. Only hops that may bear on a barrier, and a few more, get a band, by one of those ways. Another way gets one only if its middle lies below that band's top, so a lower way can be missed. A band starts with 5 to 9 images between its ends, and has springs of 1 eV/Å² and the improved tangent. FIRE moves it to 0.3 eV/Å or for 25 steps, and then, with its top image climbing and looser limits for the others, to 0.04 eV/Å or for 80 steps. A band that passes a resting place is split there. A top image that hasn't settled is then moved on its own, by BFGS. A hop is given up if its ends relax to other places, if over 0.12 eV/Å is left on its top image, or if an atom jumps over 2.2 Å between images. In a larger cell BFGS relaxes each form and saddle to 0.01 eV/Å or for 110 steps, with a saddle kept from moving along its unstable mode, or along its band if none is found. It counts as lost there if its fastest atom's distance to one of its 4 nearest neighbours changes by over 0.3 Å. Any band still running 120 minutes into the search is stopped, and so is any relaxation at 180 minutes.", "Fixed settings of the denser bands in PET-MAD: up to 12 hops that still have no saddle, and may decide the easiest path or the barrier that was asked for, get such bands from two starts, and keep the lower. Those have 7 to 35 images between their ends, whatever number the run has set, and springs of 5 eV/Å². FIRE moves them whole for up to 250 steps, and only then do their top images climb, by BFGS. They are given up 220 minutes into the search, and in this potential the search's other two limits on time are 180 minutes longer than usual.", "Fixed settings of DFT's correction of a hop: it takes up to 10 quasi-Newton steps, which start from the potential's force constants and move no atom over 0.2 Å. They end once the next is predicted to change the energy by under 0.02 eV, or 0.06 after the last that is allowed, and that change is added. A saddle whose first forces reach 0.15 eV/Å (rms) is also tested by a step off it, if any step is left.", "The values leave out spin–orbit coupling."], "caution": "Some of these results are doubtful; see the notes after them.", "structure": {"cell": {"a": 5.01, "c": 8.03}, "sites": [["Ta", "4f", "1/3", "2/3", 0.0679], ["Zn", "2a", 0, 0, 0], ["Zn", "6h", 0.8276, 0.6552, 0.25]], "relaxed_in": "r²SCAN", "starting_structure": "a calculated one from the Materials Project"}, "values": {"barrier_in_all_three_directions_eV": 0.83, "hops_calculated_in_DFT": [{"between": "form A and form A", "atoms_move_by_Å": [3.22, 1.06, 1.06], "saddle_above_the_lowest_form_eV": 0.83}], "neighbours_of_the_atom_that_moves_farthest": {"at_the_limiting_saddle": "2 Zn at 2.15 Å and 2 Ta at 2.31 to 2.42 Å", "nearest_other_atom_there": "Zn at 2.69 Å", "nearest_Zn_there_had_they_not_moved": "1.54 Å"}, "by_the_learned_potential_alone": {"barrier_in_all_three_directions_without_size_correction_eV": 0.69, "energies_along_the_limiting_hop_without_size_correction_eV": [0.0, 0.05, 0.24, 0.55, 0.69, 0.58, 0.29, 0.05, 0.01], "limiting_hop_bows_by_Å": 0.9}}, "ground_state": {"method": "r²SCAN", "program": "dft", "energy_above_hull_meV_per_atom": 0, "magnetic_order": "none"}, "notes_on_the_results": {"notes": ["As the potential relaxes it in this supercell, without DFT, the interstitial can rest in several forms. Form A is a pair of Zn atoms 2.14 Å apart, in place of one on a site of Zn1. Form B, which is 0.76 eV higher, is at (0.03, 0.51, 0.25), with 2 Zn at 2.16 Å and 2 Ta at 2.37 Å.", "The path also needs 1 other kind of hop, with a lower saddle, which this calculation left to the potential.", "The barrier isn't corrected for the strain between the defect and its periodic copies, which is often worth 0.1 eV. The potential's correction, from a cell of 288 atoms (17.4 Å), wasn't applied, since not every form and saddle could be followed into that cell.", "On the potential's interstitial and saddle, r²SCAN found forces of 0.09 eV/Å (rms). Relaxing them in r²SCAN moved atoms by up to 0.05 Å. That took 1 step for the interstitial and 1 step for the saddle.", "Of 14 candidate hops, the potential has a finished band for 8. The search dropped 3 of the 14 beforehand, for lying over about 5 eV halfway or for sliding to another resting place. With no correction for the cell's size, it has the limiting hop's top at 0.69 eV. The lowest hops that this calculation left to the potential are one from form A to form A, in which 4 atoms move together, by 1.77, 1.75, 1.08 and 1.06 Å, with its top at 0.09 eV; one from form A to form A, in which the interstitial only turns in place, 2 atoms moving by 1.20 and 1.20 Å, at 0.09 eV. Those with no finished band include one from form B to form B, in which 2 atoms move, by 1.49 and 1.48 Å, whose roughly relaxed middle lies at 0.73 eV.", "The easiest path, which crosses the crystal along c, takes 0.14 eV with a size correction, by a calculation that rests partly on structures which only the potential relaxed.", "In the supercell the potential has 0.09 eV for the saddle that limits its own easiest path, and on the same structures, with no atom moved, a second potential, PET-OMat, has 0.13 eV."]}, "run_times": {"this_property": ["The learned potential PET-MAD, relaxations and nudged elastic bands for an interstitial's hops, then single points of the smaller cell in PET-OMat (97 atoms, at least 8 paths, minima and saddles relaxed again with 289 atoms): 2.1 h on 16 vCPUs (AMD EPYC).", "The learned potential PET-MAD, finite-difference Hessian to precondition DFT's steps, 2 runs (97 atoms): 1.9 to 2.2 min each on 4 vCPUs (AMD EPYC).", "r²SCAN single point, 4 runs (97 atoms, 48 k-points): 2.9 to 4.9 min each on 16 vCPUs (AMD EPYC), summing to 15 min.", "Together these used 38 vCPU-hours."]}}